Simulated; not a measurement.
{"formula": "Ca2BN2Cl", "space_group": "R-3m", "property": "band gap", "method": {"name": "HSE06, without phonons or spin–orbit coupling, but for the values that name the coupling", "program": "dft"}, "notes": ["Coordinates of k are in the reciprocal axes of the conventional cell."], "values": {"band_gap_eV": 4.25, "gap_type": "indirect", "valence_top_at": "zone-boundary point k = (0.5, 0, 0.5)", "conduction_bottom_at": "Γ", "least_direct_gap_eV": 4.58, "least_direct_gap_at": "Γ", "band_gap_with_spin_orbit_eV": 4.25}, "measured": ["Measured on Ca2BN2Cl (Pnma): band gap 3.99 eV (powder, diffuse reflectance)."], "structure": {"cell": {"a": 3.817, "c": 25.041}, "sites": [["Ca", "6c", 0, 0, 0.2477], ["B", "3a", 0, 0, 0], ["N", "6c", 0, 0, 0.0535], ["Cl", "3b", 0, 0, 0.5]], "relaxed_in": "r²SCAN", "starting_structure": "a calculated one from the Open Quantum Materials Database"}, "ground_state": {"method": "r²SCAN", "program": "dft", "energy_above_hull_meV_per_atom": 0, "band_gap_eV": 3.53, "magnetic_order": "none"}, "notes_on_the_results": {"notes": ["Spin–orbit coupling doesn't change the gap in r²SCAN on this structure, and so is taken not to change HSE06's."], "on_the_method": {"known_error": "In our tests on ten ionic halides to which it gave 4 to 6 eV, HSE06 was 1.1 to 2.6 eV narrower than the measured band gap."}}, "run_times": {"this_property": ["HSE06 single point with band energies (6 atoms, 50 k-points, bands at 3 k-points): 13 s on 16 vCPUs (Intel Xeon).", "r²SCAN+SOC single point with band energies (6 atoms, 100 k-points, with a search for the band edges over many further k-points): 6 s on 16 vCPUs (Intel Xeon).", "Together these used 5.1 vCPU-minutes.", "Of these, the runs added for a study of the band edges with spin–orbit coupling (methods run: r²SCAN+SOC) used 96 vCPU-seconds.", "A calculation may also rest on runs that weren't added for it."]}}